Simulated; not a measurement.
{"material": "amorphous Ge₂₅Ga₂₀As₆Se₄₉", "nominal_atomic_percent": {"As": 6.0, "Ga": 20.0, "Ge": 25.0, "Se": 49.0}, "how_its_cells_were_made": "A learned potential (a NEP) cooled 6 melts of about 100 atoms (starting temperature 1200 K) at 0.7 K/ps, under 0.3 GPa, and another, PET-MAD, annealed them. VASP, in r²SCAN+rVV10 without spin, then relaxed each glass's atoms and volume at 0 K. The melts were cooled under a load, which was chosen to bring six trial glasses near their measured densities. So fast a quench leaves more disorder than a real glass has, and the composition may really crystallise or unmix.", "cells": 6, "density": {"method": "The volume that VASP's r²SCAN+rVV10 gave after the learned potential's quench.", "known_error": "It was about 4% under the measured density in 32 chalcogenide glasses and films.", "g_per_cm3": 4.79}, "thermal_conductivity": {"method": "Calculated by the harmonic theory of Allen and Feldman, in r²SCAN+rVV10 without spin, by our plane-wave PAW DFT code. That relaxed each cell's atoms again at its volume, to 0.003 eV/Å, and found its force constants by perturbation theory, at 420 eV and Γ. They were interpolated to 4×4×4 wavevectors, with the long-ranged forces of the Born charges. A mode's diffusivity sums its couplings to the others by the heat flux, and we gave that sum's delta function a Gaussian's standard deviation of 0.45 to 0.47 meV, which is four spacings of the lower half of the modes. The modes have Bose–Einstein statistics, and the structure is frozen at every temperature. Anharmonicity, the long free paths of sound waves, any electrons' heat and a film's interfaces are left out.", "known_error": "It usually reads low, and it failed its check on changes. For about 35 chalcogenide glasses and films at room temperature, it gave a median of about 0.75 of the measured value, and 0.6 to 1.15 for eight in ten. Most bulk selenides read about 0.7, as did Ge₂Sb₂Te₅, the best-measured film, while one laboratory's films and two Te-rich glasses mostly read high. It followed the changes among bulk Ge–Ga–Se glasses, but among like tellurides it did worse than assuming none. Other temperatures are unchecked, and many such glasses soften or crystallise below 600 K.", "numerical_tests": "In tests on about ten chalcogenide cells, another k-point moved the value at 300 K by up to 4%, and the recommended 500 eV by about 1% at most. Leaving out the Born charges' forces lowered it by 2 to 6%. VASP's force constants, with our own sum, gave 7% more in one cell. Twice the atoms moved GeSe₂'s by −1 ± 3%.", "at_300_k_w_per_m_k": 0.222, "its_standard_error_over_the_cells": 0.006, "by_cell_at_300_k_w_per_m_k": {"1": 0.229, "2": 0.217, "3": 0.238, "4": 0.216, "5": 0.199, "6": 0.232}, "thermal_diffusivity_at_300_k_mm2_per_s": 0.147, "by_temperature_w_per_m_k": {"100 K": 0.191, "150 K": 0.208, "200 K": 0.216, "250 K": 0.22, "300 K": 0.222, "400 K": 0.224, "500 K": 0.225, "600 K": 0.226}}, "minimum_thermal_conductivity": {"method": "Cahill and Pohl's formula, for comparison, with the speeds of sound from Voigt's averages of VASP's r²SCAN+rVV10 elastic constants. For those a learned potential proposed how the ions follow a strain.", "known_error": "It reads high. For about 35 chalcogenides, the value at 300 K was a median 1.3 times the measured one, and 1.1 to 2.1 for eight in ten. Such cells' Young's moduli average about 14% under the measured ones, so the speeds are probably a little low.", "longitudinal_and_transverse_speeds_km_per_s": [3.03, 1.69], "at_300_k_w_per_m_k": 0.39, "at_high_temperature_w_per_m_k": 0.41}, "thermodynamics": {"method": "Our harmonic sums over the same r²SCAN+rVV10 modes of our DFT code, at constant volume.", "known_error": "They weren't checked against measurements. They leave out anharmonicity, expansion, the glass transition and the configurational entropy.", "heat_capacity_j_per_g_k": {"100 K": 0.225, "150 K": 0.272, "200 K": 0.295, "250 K": 0.307, "300 K": 0.314, "400 K": 0.321, "500 K": 0.325, "600 K": 0.327}, "vibrational_entropy_at_300_k_j_per_k_and_mole_of_atoms": 38.6, "zero_point_energy_mev_per_atom": 27.8}, "vibrations": {"method": "Our sums over the same harmonic r²SCAN+rVV10 modes and Allen–Feldman diffusivities of our DFT code, with the cells pooled. A participation ratio is 1 where all atoms share a mode's energy equally.", "known_error": "They weren't checked against measurements. In four cells of various glasses, VASP's wavenumbers agreed within about 5 cm⁻¹ (root mean square). So small a cell describes the lowest band poorly, and overstates a localised mode's participation ratio.", "columns": ["per cent of the modes", "their mean diffusivity in mm²/s", "per cent of the conductivity at 300 K", "their mean participation ratio at Γ", "per cent of the infrared intensity at Γ, by the Born charges of every cell"], "by_wavenumber_per_cm": {"0 to 20": [0.8, 1.009, 6.0, 0.23, 0.3], "20 to 40": [5.0, 0.42, 15.0, 0.43, 0.8], "40 to 60": [9.1, 0.285, 18.4, 0.47, 2.0], "60 to 80": [11.2, 0.227, 18.0, 0.5, 3.1], "80 to 100": [10.6, 0.185, 13.8, 0.51, 4.6], "100 to 120": [8.3, 0.138, 8.0, 0.44, 4.1], "120 to 140": [5.2, 0.089, 3.2, 0.32, 4.5], "140 to 160": [4.7, 0.071, 2.3, 0.24, 6.5], "160 to 180": [6.3, 0.066, 2.8, 0.26, 8.4], "180 to 200": [6.8, 0.06, 2.7, 0.28, 9.9], "200 to 220": [6.7, 0.055, 2.4, 0.24, 14.1], "220 to 240": [7.6, 0.06, 3.0, 0.27, 16.4], "240 to 260": [7.1, 0.055, 2.5, 0.24, 11.0], "260 to 280": [6.0, 0.039, 1.5, 0.17, 8.9], "280 to 300": [3.5, 0.02, 0.4, 0.08, 4.4], "300 to 320": [1.2, 0.003, 0.0, 0.04, 1.0]}}, "dielectric_response": {"method": "Perturbation theory in r²SCAN+rVV10 by our DFT code, on one shifted k-point, with the ions' part from the harmonic modes at Γ. One soft mode can dominate that part in a cell, so these are medians over every cell.", "known_error": "These weren't checked against measurements, and defect levels in a quenched cell's gap can inflate them. In 99 chalcogenide cells the electronic constant was a median 6% above that of a method in VASP, and the static one 9%. In every cell, the program warned that the k-points may be too few for this response.", "electronic_dielectric_constant": 9.91, "static_dielectric_constant": 17.5, "mean_born_charges_e": {"As": -0.67, "Ga": 2.51, "Ge": 1.93, "Se": -1.91}}, "run_times": ["r²SCAN+rVV10 relaxation, perturbation theory with a field and Allen–Feldman sums in our DFT code, 6 runs (100 atoms): 2,927 to 3,308 s each on 16 vCPUs (AMD EPYC)."]}